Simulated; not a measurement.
{"formula": "La2MnRh4Ge3", "space_group": "P-4m2", "property": "altermagnetism and spin splitting", "method": {"name": "r²SCAN", "program": "dft", "known_error": "Its classing of a given order agreed with a second analysis for all 137 antiferromagnets in our tests, so it is as sure as the calculated order and structure."}, "notes": ["In the calculated order, spins are opposed in all of the Mn–Mn pairs at 4.22 Å and in none at 5.97 Å. The real crystal's pattern can be another.", "The remaining notes are on the crystal's structure and ground state.", "r²SCAN can give a metal moments that are too large, or that the real one lacks, and can choose the wrong order."], "values": {"is_altermagnet": false, "largest_spin_moment_within_a_sphere_μB": 3.77}, "structure": {"cell": {"a": 4.224, "c": 10.419}, "sites": [["La", "2g", 0, 0.5, 0.2504], ["Mn", "1a", 0, 0, 0], ["Rh", "1c", 0.5, 0.5, 0.5], ["Rh", "1d", 0, 0, 0.5], ["Rh", "2g", 0, 0.5, 0.8672], ["Ge", "1b", 0.5, 0.5, 0], ["Ge", "2g", 0, 0.5, 0.6264]], "relaxed_in": "r²SCAN", "starting_structure": "a calculated one from the Alexandria database"}, "ground_state": {"method": "r²SCAN", "program": "dft", "energy_above_hull_meV_per_atom": 0, "magnetic_order": "antiferromagnetic"}, "notes_on_the_results": {"notes": ["It isn't an altermagnet, since a translation takes one spin's atoms to the other's, which makes the two spins' bands the same at every k-point. None of the orders that were searched is one."]}}